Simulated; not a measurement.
{"formula": "LaPtCrO6", "space_group": "P-31c", "property": "band gap", "method": {"name": "HSE06, without phonons or spin–orbit coupling", "program": "dft", "known_error": "In our tests on 44 magnetic insulators of 3d metals, HSE06 missed the measured gap, mostly an edge of absorption, by 0.7 eV on average, and was usually too wide."}, "notes": ["HSE06's band edges were sought on its k-mesh, at points where the ground state's bands lie at or near their edges, and where its own levels pointed to a narrower gap. So a place that symmetry doesn't fix is usually taken from those bands, and is only rough.", "HSE06 with spin–orbit coupling isn't set up here for magnets.", "Spin–orbit coupling, which is left out, may change this gap.", "Coordinates of k are in the reciprocal axes of the conventional cell.", "The remaining notes are on the crystal's structure and ground state.", "The ground state's two gaps alone don't show whether spin–orbit coupling has inverted the bands.", "r²SCAN can choose the wrong magnetic order, or give one to a crystal that really has none."], "caution": "Some of these results are doubtful; see the notes after them.", "structure": {"cell": {"a": 5.136, "c": 10.213}, "sites": [["La", "2b", 0, 0, 0], ["Pt", "2c", "1/3", "2/3", 0.25], ["Cr", "2d", "2/3", "1/3", 0.25], ["O", "12i", 0.0152, 0.3847, 0.6461]], "relaxed_in": "r²SCAN", "starting_structure": "a calculated one from the Open Quantum Materials Database"}, "values": {"band_gap_eV": 1.01, "gap_type": "indirect", "valence_top_at": "near k = (0.67, −0.33, 0.33)", "conduction_bottom_at": "Γ", "least_direct_gap_eV": 1.07, "least_direct_gap_at": "near k = (0.67, −0.33, 0.4)", "band_gap_with_spin_orbit_eV": null}, "ground_state": {"method": "r²SCAN", "program": "dft", "energy_above_hull_meV_per_atom": 104, "band_gap_eV": 0.35, "band_gap_with_spin_orbit_eV": 0.13, "magnetic_order": "antiferromagnetic", "kind_of_order_is_decided_in_this_method": false}, "notes_on_the_results": {"notes": ["HSE06 can hold up moments and open a false gap in a compound of a 4d or 5d metal that is really a metal, as many ruthenates and molybdates are.", "The remaining notes are on the crystal's structure and ground state.", "The magnetic order is undecided, since the lowest states are too close to rank with confidence.", "The gap depends on the order: in r²SCAN and on the same k-points, another state, with a net moment of 1.0 μB per formula unit, has a gap that is 0.22 eV narrower."]}, "run_times": {"this_property": ["HSE06 single point with band energies (18 atoms, 32 k-points, bands at 5 k-points, spin-polarised): 91 s on 16 vCPUs (AMD EPYC)."]}}